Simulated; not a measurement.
{"step": "NH* → H* + N*", "face": "Rh(111)", "about": "Part of a network of reactions for the thermal atomic layer deposition of Rh on itself. The slab was cut from the crystal at rev-vdW-DF2's lattice (a = 3.811 Å), and is 6.6 Å thick, with its lowest 50% of atoms held. In rev-vdW-DF2's tests of this slab with Cl, CO and an adatom, a finer k-mesh than the energies' moved an energy of adsorption by up to 0.01 eV (0.6%), a wider cell (where the site was the same) by 0.04 eV (2.1%), and more held layers by 0.06 eV (3.0%), where the percentages are of those energies' mean size. The clean slab has no moment in rev-vdW-DF2, but r²SCAN+rVV10 has a magnetic state that is 3 meV an atom lower, which isn't used.", "method": "Plane-wave PAW DFT in our DFT code. rev-vdW-DF2 made the structures and vibrations, from starts that learned potentials proposed, and r²SCAN+rVV10, optB88-vdW and RPBE are single points on those structures. optB88-vdW is close kin to rev-vdW-DF2, so their agreement shows little, and RPBE has no dispersion, so it binds large fragments too weakly. A star marks what is adsorbed. Each fragment is alone in its cell on a clean face, where a film that grows is crowded and rough. Energies are electronic, with no zero-point energy unless they say so. The slab is Rh64, with its lowest 32 atoms held, in a cell of 1.01 nm² by 22.5 Å, with a dipole correction. Its k-mesh is 2×2 shifted for structures and 3×3 shifted for energies, which are extrapolated from a Gaussian smearing of 0.2 eV. Each energy had a search for lower electronic states. rev-vdW-DF2's also tested for a magnet, and the other methods have spin only where it found one. Wavenumbers are with the slab held still, so by the reduced mass the stretch of a bond to one of its atoms is too low, by up to about half where that atom is much the lighter. Reactants and products are each at their lowest found, and apart, from runs that aren't among those timed here. Atoms count as bonded within 1.22 times the sum of their covalent radii plus 0.1 Å, and hollows of different stacking aren't told apart.", "search": "The learned potential PET-MAD began 18 scans and 40 guesses with the bonds half made, and refined the lowest, which it also tried at 24 other places. Another learned potential climbed from 32 copies of the lowest tops. DFT tried 3 of the lowest paths, and a lower one may exist. Moves between sites and conformers are taken to be faster than the step. One calculator jumped between all these structures, which is the likely cause of any warning on its trajectory's energy.", "known_errors": ["Against 15 barriers of small molecules on Ru, Rh, Ir and NiAl, derived from measurements (three are those of functionals that match molecular beams, one of them RPBE), the mean absolute error was 0.41 eV (46% of the mean size) in rev-vdW-DF2, 0.50 (55%) in r²SCAN+rVV10, 0.35 (39%) in optB88-vdW and 0.16 (18%) in RPBE. On average rev-vdW-DF2 put the 7 from the gas 0.56 eV (77%) too low, the 5 splittings on the surface 0.29 eV (31%) too low and the 3 recombinations 0.28 eV (22%) too high. In rev-vdW-DF2, 29 differences between them of over 0.2 eV (0.87 on average) were 58% off, and 86% had the right sign. So rev-vdW-DF2 missed our pass mark (0.2 eV and 25%, with differences under 50% off and 85% right in sign). RPBE met it. Trends between faces are barely tested. No measured case had a halogen, a precursor or a large ligand, or was on Mo or a silicide.", "A random 162 steps were searched again on PET-MAD alone, about three times as hard and from another seed. In rev-vdW-DF2 its top was over 0.1 eV lower (about 14% of a typical barrier) in 24, and that much higher in 11. Only 10 of the lower ones were converged saddles that lead to the products, and those were at most 0.5 eV lower.", "As a test of the program alone, VASP made r²SCAN+rVV10 single points on the same structures for 1099 steps of smaller fragments without spin. Its barriers differed from our DFT code's by a mean 0.004 eV (0.6% of their mean size), and by at most 0.03."], "outcome": "The top is a saddle that was converged on DFT's forces, with a negative curvature along its mode. DFT relaxations from its two sides gave the structures before and after it. Those could stop at 0.05 eV/Å, so either may be a shelf and no true minimum.", "top_above_the_reactants_eV": {"rev-vdW-DF2": 1.17, "r²SCAN+rVV10": 1.18, "optB88-vdW": 1.23, "RPBE": 1.2, "range": "0.06 eV, 5% of their mean size (0.06 eV without RPBE)"}, "reaction_energy_eV": {"rev-vdW-DF2": 0.08, "r²SCAN+rVV10": -0.01, "optB88-vdW": 0.15, "RPBE": 0.13, "range": "0.16 eV, of values near zero (0.16 eV without RPBE)", "signs": "too near zero to tell"}, "rates": {"about": "By transition-state theory, at kT/h over the highest in free energy of the top and the two sides, with no tunnelling, diffusion or count of equivalent paths. Where two fragments meet, a constant is per site, and is to be multiplied by both coverages. The adsorbate's atoms vibrate harmonically on a rigid slab, with imaginary modes and those under 50 cm⁻¹ raised to that, which understates the entropy of what is loosely bound.", "°C": [200, 300, 400], "forward": {"rev-vdW-DF2_zero_point_change_to_the_top_eV": -0.16, "rev-vdW-DF2_prefactor_over_the_top_at_300_°C_per_s": "1.4e+13", "log10_rate_constant_per_s": {"rev-vdW-DF2": [2.4, 4.3, 5.7], "r²SCAN+rVV10": [2.2, 4.2, 5.6], "optB88-vdW": [1.7, 3.8, 5.3], "RPBE": [2.0, 4.0, 5.4], "range": [0.7, 0.5, 0.4], "range_without_RPBE": [0.7, 0.5, 0.4]}}, "backward": {"rev-vdW-DF2_zero_point_change_to_the_top_eV": -0.03, "rev-vdW-DF2_prefactor_over_the_top_at_300_°C_per_s": "1.5e+13", "log10_rate_constant_per_s": {"rev-vdW-DF2": [1.9, 3.9, 5.3], "r²SCAN+rVV10": [0.8, 3.0, 4.6], "optB88-vdW": [2.0, 4.0, 5.4], "RPBE": [2.1, 4.1, 5.5], "range": [1.3, 1.1, 0.9], "range_without_RPBE": [1.2, 1.0, 0.8]}}}, "in_rev-vdW-DF2": {"apart": {"NH*": "N to 3 Rh", "H*": "H to 3 Rh", "N*": "N to 3 Rh"}, "along_the_path": {"before": {"eV_against_the_top_on_the_structures_mesh": -1.14, "parting_N1–H2_Å": 1.03, "bonded": "N to 3 Rh"}, "top": {"eV_against_the_top_on_the_structures_mesh": 0.0, "parting_N1–H2_Å": 1.46, "bonded": "N to 3 Rh; H to 1 Rh"}, "after": {"eV_against_the_top_on_the_structures_mesh": -1.09, "parting_N1–H2_Å": 3.27, "bonded": "N to 3 Rh; H to 3 Rh"}}, "at_the_top": {"bonds_to_the_slab_Å": {"N1–Rh(s)": [1.92, 1.92, 2.0], "H2–Rh(s)": [1.65]}, "bader_charge_e": -0.55, "bader_charges_e": {"N1": -0.69, "H2": 0.14}, "work_function_eV": {"clean": 5.43, "with_it": 5.42}, "d_band_centre_of_the_bonded_atoms_when_clean_eV": -1.77, "largest_move_of_a_slab_atom_Å": 0.11, "wavenumbers_cm-1": "1135i 365 397 472 510 1753", "structure_Å": "N1 0.00 0.00 1.19; H2 -0.02 1.37 1.72; Rh(s) -1.40 -0.72 0.09; Rh(s) 1.39 -0.73 0.09; Rh(s) -0.01 1.67 0.10"}}, "run_times": ["a search for a fragment's poses with the learned potential PET-MAD (66 atoms): 81 s on 16 vCPUs (AMD EPYC).", "a search for a step's saddles with the learned potential PET-MAD (66 atoms): 483 s on 16 vCPUs (AMD EPYC).", "rev-vdW-DF2 search for a saddle and its ends in our DFT code, with the learned potential PET-MAD choosing the steps (66 atoms): 679 s on 16 vCPUs (AMD EPYC).", "rev-vdW-DF2 relaxation of a slab in our DFT code (64 atoms): 27 s on 16 vCPUs (AMD EPYC).", "rev-vdW-DF2 single point on a slab in our DFT code, with a search for lower electronic states, 3 runs (64 to 66 atoms): 21 to 254 s each on 16 vCPUs (AMD EPYC).", "r²SCAN+rVV10 single point on a slab in our DFT code, with a search for lower electronic states, 2 runs (64 to 66 atoms): 99 to 103 s each on 16 vCPUs (AMD EPYC).", "optB88-vdW single point on a slab in our DFT code, with a search for lower electronic states, 2 runs (64 to 66 atoms): 32 to 43 s each on 16 vCPUs (AMD EPYC).", "RPBE single point on a slab in our DFT code, with a search for lower electronic states, 2 runs (64 to 66 atoms): 25 to 26 s each on 16 vCPUs (AMD EPYC).", "searches for saddles and their ends with a learned potential, and not DFT (66 atoms): 14 s on one shared H100.", "rev-vdW-DF2 force constants of an adsorbate by finite differences in our DFT code (66 atoms): 122 s on 16 vCPUs (AMD EPYC)."]}